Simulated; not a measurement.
{"formula": "BeTe", "space_group": "F-43m", "property": "an insulator's quasiparticle gap, as photoemission measures it", "method": {"name": "G₀W₀, starting from the crystal as relaxed in r²SCAN", "program": "dft", "settings": {"start": "HSE06"}, "as_run": ["G₀W₀ from HSE06, by the DFT code, on the structure that r²SCAN relaxed in the DFT code, with the screening's full dependence on frequency and without spin–orbit coupling or phonons."], "by_quantity": ["band gap, least direct gap: G₀W₀ from HSE06"], "in_general": "One step of many-body perturbation theory corrects a starting functional's band edges for screened exchange and correlation. Excitons, phonons and spin–orbit coupling, which usually lower absorption edges, are left out. Started from r²SCAN it averaged 0.1 eV above 24 simple solids' measured gaps, and started from HSE06 0.3, scattering by 0.2. From r²SCAN, shallow filled d levels left gaps too narrow, by 1.4 eV in CuCl and 0.5 in ZnO, probably partly because our basis is incomplete. The DFT code calculates the quasiparticle levels. Our own scripts extrapolate them in plane waves and k-points, interpolate the corrections onto the crystal's denser bands, and for heavy atoms may estimate spin–orbit coupling from its effect in r²SCAN."}, "notes": ["G₀W₀ from HSE06, by the DFT code, on the structure that r²SCAN relaxed in the DFT code, with the screening's full dependence on frequency and without spin–orbit coupling or phonons."], "structure": {"cell": {"a": 5.658}, "sites": [["Be", "4a", 0, 0, 0], ["Te", "4c", 0.25, 0.25, 0.25]], "relaxed_in": "r²SCAN", "starting_structure": "a calculated one from the Materials Project"}, "values": {"band_gap_by_G₀W₀_from_HSE06_in_eV": 3.34, "least_direct_gap_by_G₀W₀_from_HSE06_in_eV": 5.2, "excess_of_the_least_direct_gap_over_the_band_gap_by_G₀W₀_from_HSE06_in_eV": 1.86}, "notes_on_the_results": {"notes": ["Band gap by G₀W₀: 3.34 eV, indirect, from Γ to X. The least direct gap is 5.20 eV, at Γ.", "In HSE06, G₀W₀'s two edge states lie 2.69 eV apart. With bare exact exchange in place of HSE06's exchange and correlation they would lie 7.7 eV apart, so screening takes back 4.3 eV. The quasiparticles' weights Z are 0.81 at the top and 0.82 at the bottom.", "Convergence: 128 k-points, with the screening and the empty bands cut off at 100 eV, give an unconverged 3.06 eV. Extrapolating the mesh, from 64 and 128 points, changes that by +0.05 eV. Extrapolating the basis, by runs with harder PAW files and cutoffs of up to 600 eV on a coarser mesh, from r²SCAN, changes it by +0.23 eV. The numerical error is about ±0.07 eV, mostly from the basis.", "Spin–orbit coupling narrows r²SCAN's gap by 0.29 eV."], "on_the_method": {"caveats": ["The numerical error is about ±0.07 eV, mostly from the basis."], "uncertainty_of_the_calculation": {"band gap": "0.07 eV"}}}, "run_times": {"this_calculation": ["G₀W₀@HSE06 quasiparticle energies with their ground state, 2 runs (2 atoms, 112 bands, 100 eV screening cutoff): 22 s (4×4×4 k-mesh) and 2.3 min (128 k-points) on 4 vCPUs (Intel Xeon).", "G₀W₀@r²SCAN quasiparticle energies with their ground state, 4 runs (2 atoms, 2×2×2 k-mesh): from 2 s (112 bands, 100 eV screening cutoff) to 4.5 min (1,521 bands, 600 eV screening cutoff) on 4 vCPUs (Intel Xeon), summing to 5.7 min.", "r²SCAN single point with band energies (2 atoms, 6×6×6 k-mesh, bands at 9 k-points): 1 s on 4 vCPUs (Intel Xeon).", "r²SCAN+SOC single point with band energies (2 atoms, 6×6×6 k-mesh, with a search for the band edges over many further k-points): 15 s on 4 vCPUs (Intel Xeon).", "Together these used 35 vCPU-minutes."]}}